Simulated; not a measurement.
{"formula": "CaAu6Zn3", "space_group": "P1", "property": "relaxed structure and formation energy", "method": {"name": "r²SCAN", "program": "our DFT code", "known_error": "On alloys and other crystals with few anions or none in our tests, it missed measured formation enthalpies by 0.05 eV per atom and volumes by 1.5% on average. Its competing phases and elements may have used any of our builds. Put on one zero, their energies agreed within 0.13 meV per atom in nine of ten, but about one magnetic run in fifty ended in another state."}, "notes": ["The values with spin–orbit coupling rest on a further run, with no atom moved. All the others leave it out. In our tests on six compounds, our DFT code and VASP differed by 0.01 eV per atom on average in the coupling's effect on the formation energy.", "The hull is built from a list of measured and predicted phases of these elements, in the same method. Most of those were relaxed by a learned potential and then loosely by DFT, which in a few left the potential's cell as it was.", "In our tests the cohesive energies of 22 transition metals missed by 0.4 eV per atom on average, and a compound carries its elements' errors in proportion.", "The states at the Fermi level are averaged over about 0.1 eV.", "A label such as Au1 counts that element's sites, in the structure's order.", "The formation energy is relative to fcc Ca, fcc Au and hcp Zn.", "Our list of phases has no other structure of this formula, so none was compared."], "structure": {"cell": {"a": 5.636, "b": 5.691, "c": 7.425, "alpha": 67.7, "beta": 67.75, "gamma": 60.2}, "sites": [["Ca", "1a", 0, 0, 0], ["Au", "1a", 0.0734, 0.5697, 0.7861], ["Au", "1a", 0.3222, 0.8688, 0.401], ["Au", "1a", 0.4047, 0.3255, 0.4038], ["Au", "1a", 0.5691, 0.5681, 0.7884], ["Au", "1a", 0.5682, 0.0733, 0.789], ["Au", "1a", 0.8659, 0.4062, 0.4043], ["Zn", "1a", 0.2985, 0.3016, 0.0993], ["Zn", "1a", 0.6344, 0.6344, 0.097], ["Zn", "1a", 0.8381, 0.8447, 0.4711]], "relaxed_in": "r²SCAN", "before_relaxation": {"source": "a calculated one from the Alexandria database", "space_group": "P1", "cell": {"a": 5.731, "b": 5.737, "c": 7.468, "alpha": 68.04, "beta": 67.99, "gamma": 60.17}, "sites": [["Ca", "1a", 0, 0, 0], ["Au", "1a", 0.0696, 0.5644, 0.7954], ["Au", "1a", 0.3255, 0.8629, 0.4159], ["Au", "1a", 0.3954, 0.3266, 0.4163], ["Au", "1a", 0.5645, 0.5671, 0.7943], ["Au", "1a", 0.5674, 0.0685, 0.7969], ["Au", "1a", 0.8636, 0.3934, 0.4158], ["Zn", "1a", 0.2967, 0.296, 0.1095], ["Zn", "1a", 0.6306, 0.6305, 0.1071], ["Zn", "1a", 0.8413, 0.8428, 0.4728]]}}, "values": {"formation_energy_eV_per_atom": -0.333, "energy_above_hull_meV_per_atom": 77, "cohesive_energy_eV_per_atom": 3.04, "band_gap_eV": 0.0, "states_at_fermi_level_per_eV_per_atom": 0.37, "unenhanced_sommerfeld_coefficient_mJ_per_K2_per_mol_of_atoms": 0.87, "density_g_per_cm3": 12.68, "volume_Å3_per_atom": 18.58, "magnetic_order": "none", "formation_energy_with_spin_orbit_eV_per_atom": -0.344, "band_gap_with_spin_orbit_eV": 0.0, "states_at_fermi_level_with_spin_orbit_per_eV_per_atom": 0.35, "dimensions_of_bonding": 3, "is_polar": true, "nearest_neighbours_Å": {"Au–Zn": 2.61, "Ca–Zn": 3.14}, "neighbours": {"Ca": "7 Zn at 3.14 to 3.35 Å and 6 Au (2 at 3.15, 2 at 3.17 and 2 at 3.18 Å)", "Au1, Au4 and Au5": "3 Zn at 2.63 to 2.69 Å, 6 Au at 2.80 to 3.17 Å and 2 Ca at 3.15 to 3.18 Å", "Au2, Au3 and Au6": "4 Zn (3 at 2.61 to 2.64 and 1 at 3.07 to 3.12 Å) and 6 Au at 2.84 to 3.17 Å", "Zn1 and Zn2": "6 Au at 2.61 to 2.65 Å, 3 Zn at 3.25 to 3.30 Å and 3 Ca at 3.32 to 3.35 Å", "Zn3": "9 Au (6 at 2.64 to 2.69 and 3 at 3.07 to 3.12 Å) and 1 Ca at 3.14 Å"}, "lowest_mixture_of_other_formulas": [{"formula": "Ca2Au9Zn3", "space_group": "C2/c", "share_of_atoms": 0.7, "formation_energy_eV_per_atom": -0.488, "structure_is_from": "Alexandria"}, {"formula": "AuZn", "space_group": "P2_13", "share_of_atoms": 0.3, "formation_energy_eV_per_atom": -0.232, "structure_is_by_analogy": true}], "energy_above_that_mixture_meV_per_atom": 77}, "notes_on_the_results": {"notes": ["DFT reaches this structure both by itself and after a learned potential has taken the relaxation's first steps. No distortion of lower symmetry was looked for, except any that an order of spins or orbitals brings, so the crystal may be unstable against one.", "The crystal's structure is within 0.1 Å of space group R3.", "The AuZn in the mixture lies 10 meV per atom below a measured form, which is in space group Pm-3m (COD 1510322).", "No lower state came from starting with parallel spins."]}, "run_times": {"relaxation_and_ground_state": ["The learned potential PET-MAD, first guess at the structure, which DFT may not use (10 atoms): 10 s on 4 vCPUs (Intel Xeon).", "Our DFT code, r²SCAN single point, 2 runs (10 atoms, 48 k-points, spin-polarised): 22 to 24 s each on 4 vCPUs (AMD EPYC).", "Our DFT code, r²SCAN single point, 3 runs (10 atoms, 224 k-points, light settings): from 9 s to 21 s (spin-polarised) on 16 vCPUs (AMD EPYC), summing to 48 s.", "Our DFT code, r²SCAN relaxation, 3 runs (10 atoms): from 16 s (80 k-points, 5 steps) to 1.9 min (567 k-points, 9 steps) on 16 vCPUs, summing to 2.8 min.", "Our DFT code, r²SCAN single point with band energies (10 atoms, 280 k-points, bands at 658 k-points): 48 s on 16 vCPUs (AMD EPYC).", "Our DFT code, r²SCAN single point with density of states (10 atoms, 100 k-points, 800-point k-mesh for the density of states): 25 s on 16 vCPUs (AMD EPYC).", "Our DFT code, r²SCAN+SOC single point with density of states (10 atoms, 100 k-points, 800-point k-mesh for the density of states): 1.7 min on 16 vCPUs (AMD EPYC).", "Together these used 1.8 vCPU-hours."]}}